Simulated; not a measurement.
{"formula": "TiSnO3", "space_group": "P4mm", "property": "lattice thermal conductivity", "of": {"temperature_K": 300}, "method": {"name": "the phonons' Boltzmann equation with three-phonon, four-phonon and isotope scattering, and wave-like tunnelling between branches, on forces from r²SCAN", "program": "The DFT code, phono3py 4.13 and FourPhonon 1.3, with our own scripts for the force constants", "known_error": "In our tests near 300 K, some in PBEsol, crystals that were too anharmonic for this method or had imaginary modes came out at 0.3 to 4 times the measured value."}, "notes": ["The crystal is taken as perfectly ordered, and any mixing of its elements on one kind of site, as in a solid solution, would usually lower the conductivity, and greatly if their masses differ widely.", "An element's sites are numbered in the order in which the structure lists them.", "Wavevectors q are in the reciprocal axes of the conventional cell.", "The values leave out spin–orbit coupling.", "The remaining notes are on the crystal's structure and ground state.", "The gap in r²SCAN is typically 20 to 30% too narrow, by our tests."], "caution": "Some of these results are doubtful; see the notes after them.", "values": {"conductivity_W_per_m_K": null}, "structure": {"cell": {"a": 3.805, "c": 4.579}, "sites": [["Ti", "1a", 0, 0, 0], ["Sn", "1b", 0.5, 0.5, 0.4241], ["O", "1a", 0, 0, 0.6272], ["O", "2c", 0.5, 0, 0.1272]], "relaxed_in": "r²SCAN", "starting_structure": "a calculated one from the Alexandria database"}, "ground_state": {"method": "r²SCAN", "program": "dft", "energy_above_hull_meV_per_atom": 94, "magnetic_order": "none"}, "notes_on_the_results": {"notes": ["The conductivity isn't settled, since at 300 K the calculated widths of its phonons are on average 12.3% of their frequencies, and we trust this perturbation theory only up to 8%. The fitted force constants give no imaginary phonon.", "The solution itself came to 2.41 W/(m K), as a mean over directions. That and the figures below may be far off, and count as no values. In our tests, crystals that were too anharmonic mostly came out at 0.4 to 0.9 times their measured conductivities, but CuI at 4 times. The force constants were fitted to the forces in 138 randomly displaced supercells, with Born charges found by perturbation theory with r²SCAN.", "By direction, the solution came to 2.91 W/(m K) in the plane of a and b, and 1.42 along c.", "The heat capacity is 2.51 MJ/(m³ K). In displacements as large as classical thermal motion's, the cubic forces are 16% of the harmonic ones. The strongest bonds set that figure, which says little of a loosely held atom. Over all the modes, most of which carry little heat, the phonons' widths are on average 12.3% of their frequencies. Four-phonon collisions make 25% of the scattering of those that carry the heat.", "Half of the heat is carried by phonons below 123 cm⁻¹, and nine tenths below 485, in a spectrum that reaches 921 and whose widest gap runs from 715 to 797. Half is carried by free paths of over 2.1 nm, in modes that hold 4.1% of the heat capacity. Half is carried by phonons that are faster than 3.2 km/s, and half by those that live longer than 0.63 ps. These medians follow whichever modes still carry the heat, so more scattering can raise them. Those figures are of the mean over directions. In the worst one, half of the heat is carried by modes that hold 2.1% of the heat capacity, and the carriers' velocities have a median component that way of 2.4 km/s, and their lifetimes a median of 0.45 ps. In the best, those are 1.7%, 2.7 km/s and 0.77 ps.", "By frequency, in steps of 100 cm⁻¹ from zero, the shares of the heat are 47, 14, 12, 13, 4, 2 and 4%, with 4% above 700. By branch, counted from the lowest at each wavevector, the first 6 carry 11, 17, 20, 6, 4 and 4%, and the other 9 together 38%.", "These are the 8 modes with the largest shares of the heat on this mesh of 2,475 wavevectors, each with its number of equivalent wavevectors, its frequency, speed and lifetime, and their joint share: branch 3 at q = (1/15, 0, 0), ×4, 35 cm⁻¹, 5.4 km/s, 19 ps, 5.2%; branch 1 at q = (1/15, 0, 0), ×4, 19 cm⁻¹, 3.7 km/s, 31 ps, 4.0%; branch 3 at q = (0, 0, 1/11), ×2, 30 cm⁻¹, 4.4 km/s, 26 ps, 2.7%; branch 3 at q = (1/15, 1/15, 0), ×4, 53 cm⁻¹, 5.7 km/s, 9.9 ps, 2.6%; branch 1 at q = (1/15, 0, 1/11), ×8, 15 cm⁻¹, 3.2 km/s, 10 ps, 1.9%; branch 2 at q = (1/15, 1/15, 0), ×4, 28 cm⁻¹, 3.5 km/s, 19 ps, 1.9%; branch 3 at q = (1/15, 0, 1/11), ×8, 45 cm⁻¹, 4.9 km/s, 3.7 ps, 1.6%; branch 3 at q = (1/15, 1/15, 1/11), ×8, 59 cm⁻¹, 5.1 km/s, 3.6 ps, 1.4%. The modes nearest Γ also stand for the longer waves that the mesh misses, so their shares, and those of the lowest frequencies, depend on the mesh. The four-phonon rates are sampled at random, so the lifetime and share of a mode that is scattered mostly that way can be far off.", "It would be 31% higher without four-phonon scattering, the same with one isotope of each element, and the same by relaxation times, which treat every collision as resisting the flow. Tunnelling between modes gives 22% of it, or 0.54 W/(m K), which is left out of the shares of the heat above. Our own correction for the longest sound waves, which phono3py's mesh samples poorly, gives 7% of the conductivity. In grains of 100 nm, whose walls scatter every phonon, it is 2.16 W/(m K), or 90% as much. That includes 0.54 W/(m K) of tunnelling, which was calculated again with the walls' scattering added to the modes' widths. Of the heat in those grains, tunnelling aside, half is carried below 169 cm⁻¹ and nine tenths below 547, and the lowest three branches carry 41%. With tunnelling, the conductivity within such a grain is 2.60 W/(m K) along a, 2.60 along b and 1.28 along c. Tunnelling isn't calculated again for the mean values without four-phonon scattering and with one isotope of each element, but is held at 0.54 W/(m K).", "By the fitted force constants, the lowest optical mode at Γ is 74 cm⁻¹, moving the atoms mostly perpendicular to c, with 43% of its kinetic energy on O (26% on O1 and 17% on O2), 42% on Sn and 15% on Ti; and the lowest mode of the waves that double the cell, at Z, is 41 cm⁻¹, moving the atoms mostly perpendicular to c, with 89% of its kinetic energy on Sn. A mode can be low because its atoms are heavy, so these shares needn't show which atom is held most loosely.", "At 300 K its phonons are strongly damped. Heat then also shifts their frequencies, which is left out, and can change the value by a third or more.", "A separate calculation of its harmonic spectrum, by frozen waves, found no imaginary mode at its own wavevectors.", "The remaining notes are on the crystal's structure and ground state.", "Another structure of this formula, one from the Materials Project in space group R-3, lies 83 meV per atom below the crystal."]}, "run_times": {"this_property": ["Drawing of randomly displaced supercells: 2 s on 4 vCPUs (AMD EPYC).", "r²SCAN single point, 138 runs: from 9 s (20 atoms, 20 k-points) to 44 s (30 atoms, 24 k-points) on 4 vCPUs (Intel Xeon), summing to 50 min.", "r²SCAN single point, 4 runs (30 atoms): from 17 s to 22 s (both of those: 36 k-points) on 16 vCPUs (Intel Xeon), summing to 78 s.", "r²SCAN DFPT permittivity and Born charges with their ground state (5 atoms, 200 k-points, further k-points of its own for the field's response): 12 s on 4 vCPUs (Intel Xeon).", "phono3py and FourPhonon, phonon Boltzmann transport with three-phonon scattering and randomly sampled four-phonon processes, after a fit of force constants to given forces (5 atoms, 2,475 three-phonon q-points): 3.4 min on 16 vCPUs (AMD EPYC).", "Together these used 4.6 vCPU-hours."]}}